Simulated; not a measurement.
{"what": "Modifying a surface, as before an etch: O replaced by S, on a rearranged form of bare anatase TiO₂(001)", "coverage": "2 exchanges in the cell, which is 1.6 per nm², or 2/9 for each (1×1) cell of the unreconstructed face", "series": "The coverage changes, through 1, 2, 4, 7, 9 and 14 in the cell.", "method": "Plane-wave PAW DFT in our DFT code, with a smooth cutoff centred on 570 eV, a Γ-centred 2×2 mesh, a dipole correction, and Gaussian smearing of 0.02 eV, extrapolated to zero. Slabs and gases were relaxed in r²SCAN+rVV10. RPBE, rev-vdW-DF2 and HSE06 are single points on the r²SCAN+rVV10 structures and lattice, and of those only rev-vdW-DF2 has dispersion. The cell keeps the untreated lattice, so a modified layer can be strained. Energies have no zero-point, thermal or spin–orbit terms, and none is a barrier. Each slab's energy had a search for lower electronic states, spin-polarised ones included (a lighter one in HSE06). Each gas is the lowest of a few shapes, in each functional's own lowest spin, which needn't be the measured ground state.", "starting_surface": "Ti₃₆O₇₂, over 128.3 Å². The slab was cut from the bulk crystal, with 4 trilayers, of which the lowest 2 are held. Its back is bare and relaxed. This slab is the plain cut, which leaves out any reconstruction of the real clean face. An adsorbate can open its strained Ti–O–Ti bridges. All that, and any count in its name, describes the surface as it was first made. A further search with nothing added, on learned potentials and then in DFT, found a rearranged form, which is the start here. Its energy against the first, in eV a cell, is -0.79 in r²SCAN+rVV10, -2.06 in RPBE and -0.95 in rev-vdW-DF2. Back bonds broken: 8 Ti–O. New ones: 3 Ti–O. Atoms other than H, N, O, S and halogens that lie over 1.2 Å from the first places that they best match: 2 Ti (up to 2.6 Å). Its top, from which heights count, lies 1.7 Å above the first form's. A real surface needn't have this form.", "search": "Basin hopping with short anneals, on the learned potentials PET-MAD-XS and PET-MAD-S (1.6), which have no spin, tried 5,893 structures, with the added atoms on the surface, in its bonds and beneath it. The lowest from a search that began on the surface as it was first made was a start and a candidate too. The lowest structures at a neighbouring coverage (after a further search) were also tried here, first on a learned potential. The surface's own atoms could move, but none was added or lost beyond the exchange, which fixes only the net composition. A structure didn't count if a molecule had come off, if two like added atoms had bonded, if one lay among the held atoms, or if it stood over 6 Å above the starting top. DFT calculated 10 of them and relaxed 7, with PET-MAD-S choosing the optimiser's steps. The lowest in this cell needn't be the real surface's form, nor one that it can reach.", "known_errors": "This surface's values haven't been checked against measurements. On elemental metals, r²SCAN+rVV10 overbound 14 measured adatoms by a mean 12% of their bonds (0.41 eV), and RPBE erred by 5%. Against nine measured enthalpies of reactions among main-group gases, the bare electronic energies were off by a mean 2% (0.16 eV) in r²SCAN+rVV10, 8% in RPBE, 5% in rev-vdW-DF2 and 2% in HSE06. Against four of tungsten's fluorides, which also lack spin–orbit coupling, r²SCAN+rVV10 overbound by a mean 7% (0.9 eV). Removal energies haven't been checked against measurements, and aren't etch rates. They can jump by several eV between coverages, with how well the hole heals. Of about 1,600 whose remaining atoms another calculation also reached, a fifth were over 10% lower with the rest in its lowest known form. RPBE's removal energies can be far below the others'. In one test each on Si, TiN and HfO₂, relaxing the slabs in RPBE at its own volume raised them by 1, 5 and 19% (up to 0.65 eV), which closed under a fifth of that difference. A second search, twice as hard and from another seed, ended over 0.05 eV a cell above or below the first in 3 of 78 plain overlayers, and in 33 of 76 rebuilt layers. Those 33 differed by a median 3% of the mean reaction energy (0.04 eV), and four by over 10%. On the same structures and one k-point, VASP differed from our DFT code by a mean 0.7% in both 173 reaction energies (0.01 eV) and 100 removal energies (0.03 eV).", "lowest_structure_in_r²SCAN+rVV10": "The added atoms lie on the surface, and break none of its back bonds.", "reaction_energies_eV (negative is downhill)": [{"reaction": "O(surface) + H₂S(g) → S(surface) + H₂O(g)", "mean_from_the_starting_surface": {"r²SCAN+rVV10": -0.53, "RPBE": -0.34, "rev-vdW-DF2": -0.43, "HSE06": -0.53}, "methods_on_its_sign": "they agree", "mean_from_1_to_2_in_the_cell": {"r²SCAN+rVV10": -0.17, "RPBE": -0.06, "rev-vdW-DF2": -0.11, "HSE06": -0.19}}, {"reaction": "O(surface) + 1/2 S₂(g) → S(surface) + 1/2 O₂(g)", "mean_from_the_starting_surface": {"r²SCAN+rVV10": 1.14, "RPBE": 1.26, "rev-vdW-DF2": 1.22, "HSE06": 1.14}, "methods_on_its_sign": "they agree"}], "the_modified_layer": {"about": "All in r²SCAN+rVV10, as means over each group. For the surface's own atoms, two numbers are the values before and after the modification. Bonds are judged by distance. A back bond joins two of the starting surface's atoms, other than H and terminal groups, and counts as broken once it's 25% longer or another atom has gone into it. ICOHP (more negative for a stronger covalent bond, and not a bond energy) and the bond order ICOBI come from our DFT code's own, still provisional projection, and compare only between bonds of the same elements. Bader's charges are left out where their basins are in doubt. Löwdin's depend on the projection, and show only trends.", "added_atoms": [{"atoms": "2 S, bonded to 2 Ti", "height_over_those_Å": 1.25, "Bader_charge_e": -0.99, "Löwdin_charge_e": -0.56, "S–Ti": {"length_Å": 2.339, "ICOHP_eV": -4.18, "ICOBI": 0.97}}], "lowest_and_highest_added_atom_over_the_starting_top_Å": [-0.74, -0.74], "mean_distance_to_the_nearest_like_added_atom_Å": {"S": 4.18}, "the_surface's_atoms": [{"atoms": "2 Ti, bonded to 1 S of the added atoms", "rise_Å": -0.01, "Bader_charge_e": [2.3, 2.22], "change_of_Löwdin_charge_e": -0.11, "back_bonds_an_atom": {"before": 5.0, "kept": 4.0, "lost_in_the_exchange": 1.0}, "kept_back_bonds": {"to": "O", "length_Å": [1.958, 1.919], "ICOHP_eV": [-4.26, -4.56], "ICOBI": [0.672, 0.699]}}, {"atoms": "1 Ti, bonded to 2 S of the added atoms", "rise_Å": 0.06, "Bader_charge_e": [2.25, 2.09], "change_of_Löwdin_charge_e": -0.22, "back_bonds_an_atom": {"before": 4.0, "kept": 2.0, "lost_in_the_exchange": 2.0}, "kept_back_bonds": {"to": "O", "length_Å": [1.759, 1.766], "ICOHP_eV": [-6.76, -6.74], "ICOBI": [1.127, 1.105]}}], "broken_back_bonds_in_the_cell": 0}, "levels_eV": {"about": "The edges are the highest filled and lowest empty levels on the mesh, from the vacuum over the top face. The whole slab's are often states of its untreated back, so the upper half's take only levels with a third or more of their weight above about the starting slab's middle, and can jump by 1 eV or more as a level crosses that share. They are a thin slab's, which may be surface states, and aren't the bulk's ionisation energy or electron affinity.", "edges": {"r²SCAN+rVV10": {"before": {"whole_slab": [-7.1, -4.71], "upper_half": [-7.31, -4.43]}, "after": {"whole_slab": [-6.85, -5.28], "upper_half": [-6.85, -4.99]}}, "HSE06": {"before": {"whole_slab": [-7.83, -4.29], "upper_half": [-8.03, -4.0]}, "after": {"whole_slab": [-7.27, -4.89], "upper_half": [-7.27, -4.89]}}}, "rise_of_the_vacuum_level_over_the_held_atoms'_potential": {"r²SCAN+rVV10": 0.56, "RPBE": 0.55, "rev-vdW-DF2": 0.49, "HSE06": 0.6}}, "other_structures": {"others_that_r²SCAN+rVV10_relaxed_to_within_0.01_to_0.2_eV_a_cell": 1, "some_with_other_sites_or_bonds (which needn't be the next lowest)": [{"r²SCAN+rVV10_energy_above_this_one_eV_a_cell": 0.64, "added_atoms": "2 S bonded to 2 Ti. Broken bonds of the surface's own: 1. New ones: 6."}]}, "structure": {"about": "Relaxed in r²SCAN+rVV10, in Cartesian Å, and without its 80 deepest atoms.", "cell": [[11.325, 0.0, 0.0], [0.0, 11.325, 0.0], [0.0, 0.0, 28.0]], "added": ["S 3.77 3.53 11.11", "S 3.77 7.71 11.11"], "others": ["O 9.43 5.62 11.85", "Ti 9.43 7.02 10.67", "Ti 9.43 4.22 10.67", "O 7.95 3.17 10.63", "O 7.95 8.08 10.63", "O 10.91 8.08 10.63", "O 10.91 3.17 10.63", "O 0.03 11.29 10.31", "O 7.50 11.29 10.31", "O 3.77 11.29 10.28", "Ti 3.80 5.62 10.05", "Ti 3.77 9.55 9.68", "Ti 3.77 1.69 9.68", "Ti 11.32 9.59 9.64", "Ti 11.32 1.66 9.64", "Ti 7.55 9.59 9.64", "Ti 7.55 1.66 9.64", "O 9.42 5.62 9.39", "O 1.87 9.43 9.27", "O 1.87 1.82 9.27", "O 5.67 9.43 9.27", "O 5.67 1.82 9.27", "O 9.43 1.55 9.15", "O 9.43 9.69 9.15", "O 5.19 5.62 8.96", "O 2.46 5.62 8.90"]}, "run_times": ["r²SCAN+rVV10 relaxation of the starting surface in our DFT code, with other functionals' single points, 2 runs (108 atoms): 575 to 1,186 s each on 16 vCPUs (AMD EPYC, AMD EPYC 9755).", "r²SCAN+rVV10 relaxations of a gas in our DFT code, with other functionals' single points, 4 runs (2 to 3 atoms): 143 to 800 s each on 8 vCPUs (AMD EPYC).", "relaxations with the treatment undone, on the learned potential PET-MAD-S (1.6): 280 s on 16 vCPUs (AMD EPYC 9755).", "HSE06 single points in our DFT code, from r²SCAN+rVV10's states, 2 runs (108 atoms): 47 to 49 s each on one H100.", "basin hopping on the learned potentials PET-MAD-XS and PET-MAD-S (1.6), 3 runs (108 atoms): 799 to 948 s each on 16 vCPUs (AMD EPYC, Intel Xeon).", "r²SCAN+rVV10 relaxations of a coverage's candidates in our DFT code, with other functionals' single points (108 atoms): 2,661 s on 16 vCPUs (Intel Xeon 6975P-C).", "relaxations with a learned potential, and not DFT (108 atoms): 1 s on one shared H100."]}